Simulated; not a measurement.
{"formula": "AgCrSe2", "space_group": "R3m", "property": "electronic permittivity and Born charges", "method": {"name": "HSE06 perturbation theory, with the ions held, on the structure from r²SCAN, in its magnetic order", "program": "dft", "known_error": "In our tests of HSE06 on 15 magnetic insulators, beside four in which it gave no value or didn't finish, the electronic permittivity was typically 6% from the measured one, and no crystal's mean error was much over 10%, except in two compounds of Eu, whose values were 20 and 51% too high."}, "notes": ["The indices and the reflectance, at normal incidence, hold well below the gap and above the vibrations, and the polarisability is by Clausius and Mossotti's relation. A single permittivity is a mean over directions, and the single index and the reflectance follow from the mean electronic permittivity. The principal indices are listed lowest first, and the birefringence is their spread.", "Tensors have x along a and y in the plane of a and b, and a Born tensor is that of the atom at its site's listed position, with a row for each direction of the field. An element's sites are numbered in the structure's order.", "The structure's stability wasn't tested in HSE06.", "The remaining notes are on the crystal's structure and ground state.", "A crystal with this formula and space group has been made, but this one began from another, predicted structure, and needn't have the same arrangement of atoms.", "r²SCAN can choose the wrong magnetic order, or give one to a crystal that really has none."], "caution": "Some of these results are doubtful; see the notes after them.", "structure": {"cell": {"a": 3.708, "c": 20.173}, "sites": [["Ag", "3a", 0, 0, 0], ["Cr", "3a", 0, 0, 0.1649], ["Se", "3a", 0, 0, 0.5681], ["Se", "3a", 0, 0, 0.7625]], "relaxed_in": "r²SCAN", "starting_structure": "a calculated one from the Alexandria database"}, "values": {"electronic_permittivity": 11.4, "refractive_index": 3.38, "principal_refractive_indices": [3.197, 3.469, 3.469], "birefringence": 0.273, "reflectance_below_the_gap": 0.295, "electronic_polarisability_Å3_per_formula_unit": 14.8, "electronic_permittivity_tensor": [[12.0, 0, 0], [0, 12.0, 0], [0, 0, 10.2]], "born_charges_e": [{"site": "Ag", "mean": 1.68, "tensor": [[1.39, 0, 0], [0, 1.39, 0], [0, 0, 2.27]]}, {"site": "Cr", "mean": 2.37, "tensor": [[3.06, 0, 0], [0, 3.06, 0], [0, 0, 1.0]]}, {"site": "Se1", "mean": -2.13, "tensor": [[-2.35, 0, 0], [0, -2.35, 0], [0, 0, -1.67]]}, {"site": "Se2", "mean": -1.93, "tensor": [[-2.09, 0, 0], [0, -2.09, 0], [0, 0, -1.61]]}]}, "ground_state": {"method": "r²SCAN", "program": "dft", "energy_above_hull_meV_per_atom": 44, "magnetic_order": "ferromagnetic"}, "notes_on_the_results": {"notes": ["Those differ slightly, which adds to the error of any difference between the runs, and can by itself fail a check.", "The field's first k-mesh was too coarse, so HSE06's response is from a finer one.", "Where the gap without exact exchange is narrow or closed, as it is here, HSE06's electronic permittivity can be far off.", "The remaining notes are on the crystal's structure and ground state.", "In a separate calculation of its elastic constants at 0 K, a strain lowered the structure's energy, so it came out mechanically unstable. These values are for it undistorted.", "The crystal lies 44 meV per atom above another structure of this formula, a measured one (COD 9012117) in space group R3m too but with its atoms arranged differently.", "Without a U, the gap in r²SCAN of a compound with moments on an open d shell can be several times too narrow."]}, "run_times": {"this_property": ["HSE06 single point (4 atoms, 108 k-points, spin-polarised): 15 s on 16 vCPUs (AMD EPYC).", "HSE06 DFPT permittivity and Born charges with their ground state (4 atoms, 108 k-points, spin-polarised): 5.7 min on 16 vCPUs (AMD EPYC).", "PBEsol+U single point, 14 runs (4 atoms, spin-polarised): from 3 s (108 k-points) to 32 s (2,916 k-points) on 4 vCPUs, summing to 2.0 min.", "PBEsol+U search for the lowest filling of the orbitals, 2 runs (4 atoms, 32 k-points, spin-polarised, light settings): 2 s each on 4 vCPUs (AMD EPYC).", "PBEsol+U single point with band energies, 2 runs (4 atoms, 2,916 k-points, spin-polarised): 14 s (bands at 300 k-points) and 17 s (bands at 1,032 k-points) on 16 vCPUs (AMD EPYC).", "PBEsol+U single point with band energies, 2 runs (4 atoms, 2,916 k-points, spin-polarised): 20 s (bands at 42 k-points) and 23 s (bands at 14 k-points) on 4 vCPUs (AMD EPYC).", "HSE06 DFPT permittivity and Born charges with their ground state (4 atoms, 400 k-points, further k-points of its own for the field's response, spin-polarised): 4.1 min on 32 vCPUs (AMD EPYC).", "Together these used 4.1 vCPU-hours."]}}